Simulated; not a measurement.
{"formula": "Y4Ti3GeO14", "space_group": "R-3m", "property": "point defect", "of": {"defect": "interstitial H"}, "method": {"name": "r²SCAN supercell at one k-point, searched from several starting structures in PBEsol, corrected for its size, and set against HSE06's band edges", "program": "VASP 6.6.1, with our DFT code for the band edges and the permittivity, and pydefect 0.10.1 for the correction", "known_error": "Hydrogen's levels were 0.07 eV from measured ones on average in eight semiconductors, though in wide gaps it came out deep where a shallow state is also seen; formation energies were 0.5 eV off for Schottky and Frenkel pairs, nearly all in halides, and a like calculation of neutral oxygen vacancies was 0.8 eV off."}, "notes": ["Charges from +1 to −1 were calculated, in a supercell of 88 atoms whose images lie 10.1 Å apart. There, at one mean-value k-point, away from Γ, VASP relaxed eleven defect structures with PBEsol, and then, with r²SCAN, the best at each charge that the defect held. A relaxation stops, often at its first step in the second functional, once it is predicted to gain under 4 meV more in the first or 8 meV in the second, and that gain is counted. One that runs out of steps may have up to 50 meV left. The size correction (after Kumagai and Oba) uses a static permittivity of 42 to 103 by axis.", "Only its likeliest places were calculated, so a lower one may have been missed. Only the nearest neighbours are listed, so longer bonds may be left out. In such a compound of Ti, HSE06's gap may be too wide as well as too narrow, and the levels' depths err with it. The edges' error also passes into the formation energies of charged states, and of those with a shallow or localised carrier.", "The remaining notes are on the crystal's structure and ground state.", "In a wide-gap oxide of Ti, V, Nb, Ta, Mo or W, the gap in r²SCAN is typically 0 to 15% below the measured edge of absorption, by our tests."], "caution": "Some of these results are doubtful; see the notes after them.", "structure": {"cell": {"a": 7.116, "c": 17.373}, "sites": [["Y", "3a", 0, 0, 0], ["Y", "9d", 0.5, 0, 0.5], ["Ti", "9e", 0.5, 0, 0], ["Ge", "3b", 0, 0, 0.5], ["O", "6c", 0, 0, 0.1255], ["O", "18h", 0.132, 0.868, 0.4435], ["O", "18h", 0.1362, 0.8638, 0.6949]], "relaxed_in": "r²SCAN", "starting_structure": "a guess, made by putting other elements into another crystal's structure, and relaxing or resizing it with learned potentials"}, "values": {"host_band_gap_eV": 4.49, "stable_charges": [1, -1], "transition_levels": [{"charges": "+1/-1", "above_valence_band_eV": 3.51, "below_conduction_band_eV": 0.98}], "formation_energy_with_fermi_level_at_valence_band_top_eV": {"+1": -1.76, "-1": 5.25}, "formation_energy_with_fermi_level_in_mid_gap_eV": 0.48, "growth_for_these_energies": {"favours_the_defect": "most", "chemical_potentials_from_elements_at_0_K_eV": {"H": -0.71}, "in_equilibrium_with": ["H₂ gas at 1000 K and 1 bar"]}}, "ground_state": {"method": "r²SCAN", "program": "our DFT code", "energy_above_hull_meV_per_atom": 6, "magnetic_order": "none"}, "notes_on_the_results": {"notes": ["Aligned by the mean electrostatic potential, HSE06's valence-band top lies 0.73 eV below r²SCAN's, and its conduction-band bottom 0.54 eV above r²SCAN's, whose gap is 3.22 eV with the supercell's settings. Unless it is said below, a deep level stays put while those edges move, so its depth changes by that edge's shift.", "The level (+1/−1) takes more than one electron at once (negative U), and there the charge 0 lies 0.29 eV higher with its electron self-trapped (and its self-interaction taken out).", "At a charge of +1, it has 1 O at 0.98 Å. At a charge of −1, it has 3 Ti at 1.90 Å and 6 O at 2.12 to 2.28 Å.", "The following capture's numbers are only for information, and aren't settled, since one of its two states is never stable. At a charge of 0 the defect can capture a hole from the valence-band top, which frees 3.80 eV. The atoms then move, by 1.6 amu^½ Å in mass-weighted distance, and give 0.84 eV to phonons, so the emission peaks at 2.96 eV. Of that relaxation, 0.31 eV is the correction for the cell's size, mostly for the ions' polarisation beyond it. The motion and its forces are only those within the cell. By the forces that set off that motion, the phonons' mean energy is 72 meV, and so the Huang–Rhys factor is 12. That makes the band 0.58 eV wide at half its height in the cold, and 0.62 eV at 300 K. The two states' parabolas cross 2.6 eV up, which is the classical barrier to capture without light. Any error in HSE06's gap passes into these energies. This capture is at the level (+1/0), 3.80 eV above the valence-band top and 0.69 eV below the conduction-band bottom. That isn't among the levels above, since the state at a charge of 0 misses being stable by 0.29 eV where it comes nearest. In that state the electron traps itself. 78% of its orbital is on one Ti. The Ti's 6 bonds to O, of 1.91 to 2.05 Å, lengthen by between 0.01 and 0.12 Å.", "With the Fermi level at the valence-band top, the formation energy is 2.04 eV at a charge of 0. By these runs that charge is never stable.", "H₂ is taken as no richer than at 1000 K and 1 bar, and all else is at 0 K. Steam and hydrogen's other gaseous compounds are counted only as solids at 0 K, so in a crystal that hydrogen reduces easily the true formation energy is higher. With the Fermi level less than 1.76 eV above the valence-band top its energy is below zero, so it would form until it had pushed the Fermi level back."]}, "run_times": {"this_property": ["Our DFT code, r²SCAN single point (22 atoms, 50 k-points): 5 s on 4 vCPUs (AMD EPYC).", "Our DFT code, HSE06 single point with band energies (22 atoms, 3×3×3 k-mesh, bands at 2 k-points): 47 s on 16 vCPUs (AMD EPYC).", "Our DFT code, r²SCAN single point with band energies (22 atoms, 4×4×4 k-mesh, bands at 4 k-points): 7 s on 4 vCPUs (AMD EPYC).", "Our DFT code, r²SCAN DFPT Γ-point phonons, permittivity and Born charges with their ground state (22 atoms, 50 k-points, further k-points of its own for the field's response): 40 s on 16 vCPUs (AMD EPYC).", "pydefect, finite-size charge corrections, 18 runs: 2 to 4 s each on 4 vCPUs, summing to 46 s.", "Its runs, timed or not, include those on the perfect crystal, and any on an element, but not those behind its hull of competing phases."]}}